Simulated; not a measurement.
{"material": "amorphous SiO₂/largely crystalline HfO₂ with an oxide layer of 75% Zr and 25% Nd", "family": "dipole layers between amorphous silica and largely crystalline hafnia", "design": {"dopant": "Zr", "codopant": "Nd", "share": 25}, "added_cations_1e14_per_cm2": {"Nd": 1.81, "Zr": 5.44}, "method": "Learned potentials made this structure. NEP89 quenched the two films, and PET-MAD relaxed them, and then, with every mass set to 25 u, melted the middle of the stack at 5000 K, held it at 3200 K for 4.5 ps, cooled it to 1400 K in 9 ps and then to 100 K, and relaxed it. r²SCAN in our DFT code at 500 eV (PAW, Γ point, dipole correction) then relaxed it for up to 12 steps, towards 0.12 eV/Å. Atoms tagged 0 stayed where the potentials put them, and those tagged 2 moved as one body. The undoped stacks' and crystalline oxides' values were calculated beforehand in our DFT code, with the same PAW files. A threshold shift is the vacuum step of a blank, which is the same stack with a layer of HfO₂, less this stack's. The learned potential is poor for open 4f shells, so it melted La in place of Nd, and only the DFT relaxation tells the two apart. There Nd is trivalent, with its 4f electrons held in the core, so their levels are left out of the gap.", "check_against_measurements": "This method missed its check: for six elements, differences between mean shifts were 0.32 V off, where 0.25 was allowed and predicting no change gives 0.44. That supports a large change's direction, and not its size. The other quantities are unchecked. No measured shift was compared for Nd. No measured shift was compared for Zr.", "limits": "There is no silicon channel, gate metal or fixed charge, and the layer was put at the interface by hand. The potentials have no explicit long-range electrostatics. PET-MAD's energies favour large dipoles more than r²SCAN's do, so it probably exaggerates differences between layers. The slab's free faces can set its gap. The melt's height is fixed by an assumed volume for each oxide, which the added thickness mostly repeats.", "note": "This is one small glass. Its step scatters from glass to glass by 0.6 to 1.2 V, depending on the layer, so only the mean of many is a prediction. A state's shares are as our DFT code divides it among the atoms, and another division would give other shares.", "caution": "Some of these results are doubtful; see the notes after them.", "zero_of_the_shifts": "The blank only adds HfO₂ to HfO₂, which should shift nothing, yet its vacuum step lies 0.26 ± 0.05 V from that of the stack with no layer, for an unknown cause. So the zero of these shifts is unsure by about that much, and those from the blank were mostly more negative than the measured ones. This layer's mean shift is negative from the blank and positive from the stack with no layer, so the calculation doesn't show which way it moves a threshold.", "threshold_shift_of_all_cells_V": {"mean": -0.208, "standard_error": 0.073, "cells": 128, "mean_from_the_stack_with_no_layer": 0.056}, "r2SCAN": {"vacuum_step_hafnia_less_silica_eV": -1.193, "slab_gap_eV": 4.462, "highest_filled_state_shares": {"Si": 0.01, "O": 0.94, "Hf": 0.01, "Zr": 0.03, "Nd": 0.01}, "lowest_empty_state_shares": {"Si": 0.0, "O": 0.45, "Hf": 0.38, "Zr": 0.15, "Nd": 0.01}, "threshold_shift_V": -0.351, "largest_force_left_eV_per_angstrom": 0.089, "dopants": {"Nd": {"effective_coordination_number": 5.95, "oxygen_bond_angstrom": 2.431, "share_of_its_oxygens_on_Si": 0.23, "share_of_its_oxygens_on_Hf": 0.38}, "Zr": {"effective_coordination_number": 5.06, "oxygen_bond_angstrom": 2.071, "share_of_its_oxygens_on_Si": 0.2, "share_of_its_oxygens_on_Hf": 0.6}}, "Si_O_Si_bridges": 44, "oxygens_on_one_Si": 8, "O_O_bonds": 0}, "structure_from_the_learned_potentials": {"cell_angstrom": [10.5, 10.5, 29.0], "elements": "Si O Si Si Si O O O O Si O O Si O O O O O Si O O Si O O Si Si O Si O Si O O O O Si O O Si O Si O O O Si Si O Si Si Si O Si O O O Si O O O O O O O O Si O O O O O Si O O Hf O Hf O O O O O O Hf O O O Hf Hf O Hf O O Hf Hf Hf O O Hf O Hf O O Hf Hf Hf O Hf O O O Hf O O Hf Hf Hf O O O O O O Hf O O Hf O O O O O O O O O O Hf O O Hf Hf O O O O O O Zr O O Zr Zr O O O O O Zr O Zr Zr Nd O Nd O O O O", "tags": "00001001110001000001110011011001110110111000011011000011100110111100100022121212221221212222211121112112212222112212212112211122222111111211111111111111111111111111111", "positions_angstrom": [[8.664, 9.329, 6.131], [10.185, 8.838, 6.07], [7.684, 6.596, 5.984], [7.259, 2.282, 8.41], [7.818, 8.798, 11.592], [2.057, 10.131, 6.052], [5.978, 1.662, 7.616], [2.32, 6.008, 11.262], [4.49, 7.43, 11.804], [2.754, 2.355, 8.989], [9.453, 3.037, 5.137], [3.985, 9.291, 7.527], [4.941, 5.082, 6.157], [10.111, 10.171, 9.561], [10.035, 4.465, 7.386], [1.264, 8.725, 8.116], [8.048, 9.364, 7.651], [1.68, 3.224, 8.183], [7.469, 8.053, 8.45], [7.002, 0.58, 15.508], [3.549, 7.33, 9.356], [6.35, 9.98, 16.459], [6.226, 5.941, 5.641], [8.746, 0.332, 5.52], [5.184, 4.339, 9.091], [3.78, 6.457, 10.716], [8.416, 2.32, 7.294], [9.187, 0.703, 10.404], [4.138, 3.129, 9.196], [5.539, 1.998, 6.07], [4.389, 0.881, 5.8], [0.276, 6.799, 17.864], [0.305, 7.594, 10.274], [7.954, 1.399, 9.604], [3.386, 0.126, 6.841], [2.123, 2.026, 10.418], [0.438, 5.008, 9.803], [2.026, 5.938, 6.004], [8.535, 10.311, 11.625], [4.834, 9.02, 11.665], [6.69, 3.683, 9.05], [6.88, 1.986, 5.147], [7.811, 8.13, 5.382], [4.512, 8.522, 8.828], [0.859, 4.606, 8.3], [10.064, 1.852, 11.178], [1.13, 2.13, 11.681], [1.22, 8.806, 6.494], [0.69, 6.152, 10.949], [4.864, 5.277, 10.388], [9.922, 4.499, 5.757], [8.8, 5.603, 5.362], [1.813, 5.718, 7.605], [5.887, 7.891, 8.31], [2.097, 9.901, 12.182], [2.279, 3.082, 15.273], [6.342, 9.21, 12.195], [4.932, 5.23, 7.76], [3.539, 5.602, 5.539], [1.932, 9.616, 10.578], [1.528, 0.858, 12.61], [0.9, 5.006, 5.241], [4.811, 9.482, 10.103], [0.771, 9.004, 9.623], [7.789, 8.244, 10.041], [1.226, 8.832, 12.979], [4.967, 3.49, 5.846], [1.839, 7.519, 5.751], [7.815, 3.247, 16.955], [8.409, 1.913, 5.723], [7.998, 6.759, 7.598], [3.024, 1.074, 8.085], [6.254, 5.216, 22.337], [7.365, 3.466, 22.047], [5.063, 10.438, 19.759], [10.086, 10.463, 21.849], [6.228, 0.236, 17.978], [7.696, 1.716, 23.861], [9.376, 8.907, 18.637], [4.887, 1.713, 23.813], [10.086, 3.458, 21.845], [3.589, 10.463, 23.436], [8.149, 3.756, 19.386], [2.117, 10.462, 22.044], [7.367, 10.468, 22.047], [3.889, 3.398, 16.665], [1.002, 1.713, 22.326], [8.288, 5.728, 16.504], [1.004, 8.713, 22.329], [2.445, 8.714, 23.858], [2.444, 1.716, 23.852], [8.841, 3.463, 23.434], [1.003, 5.212, 22.327], [10.104, 3.325, 19.625], [9.135, 1.352, 18.924], [5.571, 3.268, 18.166], [6.254, 8.717, 22.335], [3.023, 6.429, 19.325], [10.042, 7.148, 19.73], [8.267, 6.54, 18.921], [4.838, 10.466, 21.853], [7.038, 5.044, 18.086], [4.873, 7.026, 19.595], [8.841, 10.465, 23.436], [7.698, 5.214, 23.863], [0.061, 10.45, 19.446], [10.139, 1.714, 23.805], [4.888, 5.214, 23.812], [2.116, 6.963, 22.045], [6.251, 1.716, 22.336], [2.556, 7.99, 16.463], [5.787, 5.218, 20.084], [3.59, 6.962, 23.437], [3.587, 3.463, 23.436], [8.846, 7.614, 17.072], [10.084, 6.962, 21.845], [4.887, 8.713, 23.808], [3.884, 9.097, 18.834], [2.444, 5.213, 23.858], [5.504, 4.289, 15.817], [10.025, 2.048, 15.446], [8.843, 6.963, 23.437], [7.697, 8.719, 23.862], [0.768, 1.772, 20.234], [4.448, 3.165, 19.83], [3.69, 1.384, 19.792], [4.836, 6.963, 21.852], [10.139, 5.211, 23.802], [4.836, 3.463, 21.853], [2.116, 3.465, 22.04], [10.139, 8.708, 23.805], [9.751, 7.72, 15.202], [3.383, 1.387, 16.782], [6.215, 1.739, 20.19], [4.861, 9.412, 16.082], [1.326, 1.457, 16.091], [5.568, 6.47, 17.771], [7.366, 6.967, 22.052], [7.344, 1.991, 18.417], [9.475, 3.951, 15.971], [8.39, 4.077, 14.202], [7.265, 8.653, 16.572], [0.263, 3.773, 17.723], [6.003, 8.665, 20.255], [2.438, 6.746, 14.191], [8.561, 7.814, 12.573], [8.932, 6.213, 13.79], [1.295, 3.463, 12.526], [3.707, 9.828, 12.498], [2.032, 4.721, 13.94], [6.055, 4.307, 13.884], [3.022, 3.755, 18.531], [0.814, 8.697, 20.247], [4.073, 4.781, 13.664], [2.985, 5.249, 16.434], [1.206, 0.253, 17.849], [1.236, 8.168, 14.848], [10.393, 5.879, 12.319], [1.839, 5.486, 18.098], [3.104, 9.782, 17.118], [4.526, 6.808, 15.466], [1.692, 10.19, 15.345], [8.13, 1.502, 13.775], [6.855, 6.157, 13.872], [0.202, 5.203, 14.95], [6.414, 2.56, 13.073], [0.517, 5.214, 20.055]]}, "structure_after_r2SCAN": {"cell_angstrom": [10.5, 10.5, 29.0], "elements": "Si O Si Si Si O O O O Si O O Si O O O O O Si O O Si O O Si Si O Si O Si O O O O Si O O Si O Si O O O Si Si O Si Si Si O Si O O O Si O O O O O O O O Si O O O O O Si O O Hf O Hf O O O O O O Hf O O O Hf Hf O Hf O O Hf Hf Hf O O Hf O Hf O O Hf Hf Hf O Hf O O O Hf O O Hf Hf Hf O O O O O O Hf O O Hf O O O O O O O O O O Hf O O Hf Hf O O O O O O Zr O O Zr Zr O O O O O Zr O Zr Zr Nd O Nd O O O O", "tags": "00001001110001000001110011011001110110111000011011000011100110111100100022121212221221212222211121112112212222112212212112211122222111111211111111111111111111111111111", "positions_angstrom": [[8.664, 9.329, 6.131], [10.185, 8.838, 6.07], [7.684, 6.596, 5.984], [7.259, 2.282, 8.41], [7.828, 8.736, 11.585], [2.057, 10.131, 6.052], [5.978, 1.662, 7.616], [2.356, 5.936, 11.168], [4.489, 7.445, 11.771], [2.75, 2.348, 8.989], [9.453, 3.037, 5.137], [3.985, 9.291, 7.527], [4.941, 5.082, 6.157], [10.111, 10.143, 9.534], [10.035, 4.465, 7.386], [1.264, 8.725, 8.116], [8.048, 9.364, 7.651], [1.68, 3.224, 8.183], [7.469, 8.053, 8.45], [7.303, 0.245, 15.293], [3.55, 7.331, 9.336], [6.552, 9.594, 16.108], [6.226, 5.941, 5.641], [8.746, 0.332, 5.52], [5.184, 4.337, 9.088], [3.806, 6.456, 10.686], [8.416, 2.32, 7.294], [9.178, 0.66, 10.368], [4.12, 3.143, 9.224], [5.539, 1.998, 6.07], [4.389, 0.881, 5.8], [0.467, 6.419, 17.542], [0.336, 7.575, 10.247], [7.946, 1.365, 9.586], [3.386, 0.126, 6.841], [2.104, 1.927, 10.385], [0.411, 4.988, 9.786], [2.026, 5.938, 6.004], [8.558, 10.251, 11.598], [4.856, 9.032, 11.644], [6.69, 3.677, 9.052], [6.88, 1.986, 5.147], [7.811, 8.13, 5.382], [4.512, 8.522, 8.828], [0.859, 4.606, 8.3], [10.039, 1.796, 11.179], [1.122, 2.035, 11.65], [1.22, 8.806, 6.494], [0.73, 6.134, 10.904], [4.914, 5.299, 10.372], [9.922, 4.499, 5.757], [8.8, 5.603, 5.362], [1.813, 5.718, 7.605], [5.887, 7.891, 8.31], [2.127, 9.82, 12.139], [2.474, 2.734, 15.016], [6.364, 9.181, 12.181], [4.932, 5.23, 7.76], [3.539, 5.602, 5.539], [1.97, 9.619, 10.521], [1.464, 0.742, 12.587], [0.9, 5.006, 5.241], [4.834, 9.493, 10.084], [0.787, 8.993, 9.616], [7.806, 8.212, 10.031], [1.338, 8.616, 12.814], [4.967, 3.49, 5.846], [1.839, 7.519, 5.751], [8.06, 2.871, 16.538], [8.409, 1.913, 5.723], [7.998, 6.759, 7.598], [3.024, 1.074, 8.085], [6.467, 4.786, 21.973], [7.579, 3.036, 21.682], [5.313, 10.02, 19.41], [10.3, 10.034, 21.485], [6.423, -0.202, 17.634], [7.909, 1.287, 23.496], [9.531, 8.528, 18.349], [5.1, 1.284, 23.448], [10.299, 3.029, 21.481], [3.803, 10.033, 23.072], [8.335, 3.333, 18.957], [2.331, 10.033, 21.68], [7.58, 10.038, 21.683], [4.123, 3.049, 16.333], [1.215, 1.283, 21.962], [8.498, 5.406, 16.115], [1.217, 8.283, 21.964], [2.659, 8.284, 23.494], [2.658, 1.286, 23.488], [9.055, 3.034, 23.07], [1.217, 4.782, 21.963], [10.28, 2.907, 19.268], [9.35, 0.944, 18.543], [5.796, 2.81, 17.779], [6.468, 8.288, 21.971], [3.218, 6.049, 18.953], [10.221, 6.724, 19.396], [8.453, 6.122, 18.559], [5.051, 10.036, 21.489], [7.188, 4.63, 17.642], [5.069, 6.627, 19.244], [9.054, 10.036, 23.072], [7.911, 4.785, 23.499], [0.271, 10.05, 19.114], [10.353, 1.284, 23.441], [5.101, 4.785, 23.447], [2.329, 6.533, 21.681], [6.465, 1.287, 21.972], [2.755, 7.641, 16.231], [5.965, 4.784, 19.687], [3.803, 6.533, 23.073], [3.801, 3.033, 23.072], [9.0, 7.284, 16.813], [10.298, 6.532, 21.481], [5.101, 8.283, 23.444], [4.127, 8.691, 18.486], [2.658, 4.783, 23.493], [5.803, 4.088, 15.653], [10.262, 1.753, 15.091], [9.057, 6.534, 23.072], [7.911, 8.29, 23.498], [0.966, 1.363, 19.88], [4.695, 2.739, 19.46], [3.93, 0.963, 19.406], [5.05, 6.534, 21.488], [10.353, 4.782, 23.438], [5.05, 3.034, 21.489], [2.33, 3.035, 21.676], [10.353, 8.279, 23.44], [9.932, 7.491, 15.0], [3.622, 1.043, 16.432], [6.459, 1.318, 19.812], [5.07, 9.057, 15.673], [1.539, 1.103, 15.79], [5.771, 6.135, 17.419], [7.579, 6.537, 21.688], [7.569, 1.573, 17.974], [9.741, 3.662, 15.649], [8.617, 3.848, 13.898], [7.418, 8.239, 16.193], [0.491, 3.385, 17.394], [6.232, 8.239, 19.903], [2.716, 6.499, 13.909], [8.567, 7.754, 12.556], [8.986, 6.073, 13.678], [1.335, 3.383, 12.443], [3.734, 9.861, 12.456], [2.287, 4.482, 13.853], [6.293, 4.023, 13.682], [3.281, 3.395, 18.162], [1.008, 8.275, 19.886], [4.325, 4.462, 13.521], [3.182, 4.897, 16.056], [1.44, -0.129, 17.538], [1.44, 7.805, 14.633], [10.426, 5.85, 12.251], [2.025, 5.119, 17.739], [3.346, 9.444, 16.798], [4.789, 6.496, 15.201], [1.938, 9.83, 15.07], [8.373, 1.289, 13.604], [6.937, 5.958, 13.711], [0.489, 5.014, 14.824], [6.581, 2.272, 12.911], [0.72, 4.796, 19.704]]}, "notes_on_the_results": {"known_limit": "Where our DFT code holds a lanthanide's 4f shell in the core, it uses pslibrary's PAW files with an added f projector. That projector was set by agreement with VASP, so a repeat in VASP isn't wholly independent. "}, "run_times": ["melt and quench of 2 cells with the learned potential PET-MAD, 64 runs (167 atoms): 2,151 to 5,577 s each on 4 vCPUs (AMD EPYC, Intel Xeon).", "r²SCAN relaxation in our DFT code, 128 runs (167 atoms): 138 to 775 s each on 16 vCPUs (AMD EPYC, Intel Xeon).", "HSE06 single point in our DFT code, 4 runs (167 atoms): 468 to 963 s each on 16 vCPUs (AMD EPYC, Intel Xeon)."]}